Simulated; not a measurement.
{"material": "amorphous Sb₃₈Se₆₂", "nominal_atomic_percent": {"Sb": 38.0, "Se": 62.0}, "how_its_cells_were_made": "A learned potential (a NEP) cooled 6 melts of about 100 atoms (starting temperature 1200 K) at 0.7 to 2.1 K/ps, under 0.3 GPa, and another, PET-MAD, annealed them. VASP, in r²SCAN+rVV10 without spin, then relaxed each glass's atoms and volume at 0 K. The melts were cooled under a load, which was chosen to bring six trial glasses near their measured densities. So fast a quench leaves more disorder than a real glass has, and the composition may really crystallise or unmix.", "cell": "Number 3 of 6. One cell's values scatter about the glass's.", "atoms_in_the_cell": {"Sb": 38, "Se": 62}, "structure": {"method": "A learned potential's quench, last relaxed in r²SCAN+rVV10 by our DFT code.", "cubic_cell_side_angstrom": 14.404, "positions_angstrom": {"Sb": [[10.61, 6.61, 10.73], [12.46, 8.81, 2.47], [5.57, 9.9, 3.14], [8.49, 10.32, 5.75], [2.25, 11.14, 8.06], [12.7, 0.54, 4.42], [7.67, 11.53, 9.33], [8.9, 10.35, 1.68], [12.17, 12.62, 1.29], [0.52, 13.9, 7.0], [2.04, 7.35, 9.21], [14.28, 0.54, 11.46], [8.25, 1.09, 2.43], [9.3, 0.64, 5.84], [6.85, 6.55, 10.75], [13.29, 9.27, 9.73], [5.2, 5.85, 6.64], [2.17, 2.87, 3.78], [13.12, 5.01, 3.42], [11.01, 12.95, 10.71], [8.39, 3.96, 6.41], [6.38, 4.78, 2.97], [2.83, 3.26, 11.03], [1.96, 7.32, 2.57], [14.32, 8.0, 6.01], [6.05, 1.64, 13.89], [11.27, 9.66, 13.17], [8.63, 4.36, 14.36], [3.44, 10.75, 0.2], [0.87, 14.37, 1.26], [1.09, 4.02, 0.11], [3.91, 13.66, 11.8], [12.58, 3.91, 12.72], [4.43, 6.16, 13.49], [11.69, 3.18, 7.8], [3.57, 2.19, 7.43], [5.73, 13.23, 4.83], [6.98, 11.52, 12.96]], "Se": [[2.34, 8.33, 0.09], [13.81, 6.64, 1.42], [7.38, 12.66, 2.84], [7.82, 13.73, 10.93], [12.59, 0.19, 9.46], [5.03, 8.05, 11.82], [7.12, 6.31, 0.99], [14.21, 12.72, 3.03], [5.7, 2.03, 2.0], [0.36, 2.79, 10.26], [2.8, 0.49, 2.89], [4.79, 11.32, 11.29], [1.13, 2.03, 6.48], [10.73, 4.0, 10.87], [5.85, 0.54, 10.49], [3.05, 4.69, 1.75], [10.33, 5.39, 7.38], [5.84, 4.45, 11.92], [5.49, 10.8, 5.69], [1.5, 12.46, 13.94], [3.07, 4.53, 8.54], [5.7, 8.18, 7.96], [8.01, 8.57, 7.72], [2.39, 12.53, 5.8], [10.26, 8.17, 0.96], [5.01, 13.69, 14.18], [11.28, 13.41, 6.0], [4.64, 2.93, 5.21], [0.72, 5.58, 4.98], [14.03, 6.69, 8.7], [14.1, 10.75, 7.57], [11.1, 11.15, 3.19], [10.21, 11.62, 8.63], [8.85, 3.82, 2.68], [3.3, 11.2, 2.71], [1.85, 13.61, 9.2], [11.05, 9.25, 6.18], [2.29, 1.96, 13.6], [11.47, 2.85, 5.19], [8.79, 6.77, 12.63], [8.23, 9.92, 11.29], [8.58, 0.95, 14.26], [9.49, 1.76, 8.22], [7.43, 6.15, 5.19], [11.17, 0.59, 2.31], [1.26, 9.42, 10.72], [12.63, 7.34, 12.16], [11.34, 7.51, 4.65], [12.95, 11.49, 11.64], [8.18, 8.74, 3.77], [14.1, 2.8, 2.32], [4.6, 7.55, 3.57], [7.28, 13.76, 6.9], [13.38, 10.07, 0.32], [2.45, 8.33, 6.72], [6.59, 9.46, 0.31], [9.76, 11.94, 14.11], [2.12, 5.51, 12.17], [12.44, 1.37, 13.19], [0.38, 9.45, 3.74], [11.18, 4.65, 0.4], [6.56, 4.22, 8.21]]}}, "density": {"method": "The volume that VASP's r²SCAN+rVV10 gave after the learned potential's quench.", "known_error": "It was about 4% under the measured density in 32 chalcogenide glasses and films.", "g_per_cm3": 5.29}, "thermal_conductivity": {"method": "Calculated by the harmonic theory of Allen and Feldman, in r²SCAN+rVV10 without spin, by our plane-wave PAW DFT code. That relaxed the cell's atoms again at its volume, to 0.003 eV/Å, and found its force constants by perturbation theory, at 300 eV and Γ. They were interpolated to 4×4×4 wavevectors. The long-ranged forces of the Born charges are left out in this cell, where the filled and empty levels at that k-point, which may be a defect's, lie within 0.5 eV, and the levels there are smeared by 0.05 eV. A mode's diffusivity sums its couplings to the others by the heat flux, and we gave that sum's delta function a Gaussian's standard deviation of 0.34 meV, which is four spacings of the lower half of the modes. The modes have Bose–Einstein statistics, and the structure is frozen at every temperature. Anharmonicity, the long free paths of sound waves, any electrons' heat and a film's interfaces are left out.", "known_error": "It usually reads low, and it failed its check on changes. For about 35 chalcogenide glasses and films at room temperature, it gave a median of about 0.75 of the measured value, and 0.6 to 1.15 for eight in ten. Most bulk selenides read about 0.7, as did Ge₂Sb₂Te₅, the best-measured film, while one laboratory's films and two Te-rich glasses mostly read high. It followed the changes among bulk Ge–Ga–Se glasses, but among like tellurides it did worse than assuming none. Other temperatures are unchecked, and many such glasses soften or crystallise below 600 K.", "cautions": ["Some of these results are doubtful; see the notes after them."], "at_300_k_w_per_m_k": 0.187, "along_x_y_and_z_at_300_k_w_per_m_k": [0.182, 0.196, 0.184], "by_temperature_w_per_m_k": {"100 K": 0.168, "150 K": 0.179, "200 K": 0.184, "250 K": 0.186, "300 K": 0.187, "400 K": 0.189, "500 K": 0.189, "600 K": 0.19}, "notes_on_the_results": {"cautions": ["In this cell, some interpolated modes away from Γ are imaginary, and are left out."]}}, "notes_on_the_results": {"remarks": ["3 of the 6 melts showed Bragg peaks at first, and ended amorphous only when cooled again, faster."]}, "run_times": ["r²SCAN+rVV10 relaxation, perturbation theory and Allen–Feldman sums in our DFT code (100 atoms): 1,002 s on 16 vCPUs (AMD EPYC)."]}